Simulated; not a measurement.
{"formula": "Ba2LaNbO6", "space_group": "Fm-3m", "property": "band gap under pressure", "method": {"name": "r²SCAN, from cells of slightly less and more volume with the shape and atoms relaxed, at 0 K", "program": "dft", "known_error": "In our tests of r²SCAN on nine mostly stiff crystals without moments, the gap's dE/d ln V was on average 1.0 eV from the measured one and its dE/dP 7 meV per GPa, though a soft crystal's error per GPa can be many times that."}, "notes": ["The remaining notes are on the crystal's structure and ground state.", "In a wide-gap oxide of Ti, V, Nb, Ta, Mo or W, the gap in r²SCAN is typically 0 to 15% below the measured edge of absorption, by our tests."], "caution": "Some of these results are doubtful; see the notes after them.", "values": {"gap_slope_with_pressure_meV_per_GPa": null, "gap_slope_with_log_volume_eV": null, "least_direct_gap_slope_with_log_volume_eV": -2.83, "hydrostatic_bulk_modulus_GPa": 134}, "structure": {"cell": {"a": 8.697}, "sites": [["Ba", "8c", 0.25, 0.25, 0.25], ["La", "4a", 0, 0, 0], ["Nb", "4b", 0.5, 0.5, 0.5], ["O", "24e", 0.2709, 0, 0]], "relaxed_in": "r²SCAN", "starting_structure": "a calculated one from the Materials Project"}, "ground_state": {"method": "r²SCAN", "program": "dft", "energy_above_hull_meV_per_atom": 26, "band_gap_eV": 3.58, "magnetic_order": "none"}, "notes_on_the_results": {"notes": ["With 2% less and more volume (steps of 0.02 in ln V), and the shape and atoms relaxed, the pressure changes by +2.79 and −2.55 GPa, which is a bulk modulus of 134 GPa.", "The r²SCAN gap changes by +36 meV when squeezed and by −59 meV when stretched. Those make no single slope, as the top of the valence bands moves to another k-point when squeezed. The squeezed side alone gives a dE/d ln V of −1.78 eV and the stretched side −2.93, and neither counts as a result.", "The least direct gap changes by +56 meV when squeezed and by −57 meV when stretched, so its dE/d ln V is −2.83 eV and its dE/dP is 21.2 meV per GPa.", "The remaining notes are on the crystal's structure and ground state.", "The crystal lies 26 meV per atom above another structure of this formula, a measured one (COD 1528503) in space group C2/m."]}, "run_times": {"this_property": ["r²SCAN relaxation in a fixed cell, 3 runs (10 atoms, 6×6×6 k-mesh): from 18 s (1 step) to 27 s (3 steps) on 4 vCPUs (Intel Xeon), summing to 70 s.", "r²SCAN single point with band energies, 3 runs (10 atoms, 4×4×4 k-mesh): from 8 s to 16 s (both of those: bands at 23 k-points) on 4 vCPUs (Intel Xeon), summing to 39 s.", "Together these used 7.3 vCPU-minutes."]}}